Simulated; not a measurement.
{"formula": "Sn4BiSb5", "space_group": "I4/mmm", "property": "Mössbauer parameters", "of": {"nucleus": "119Sn"}, "method": {"name": "r²SCAN+rVV10", "program": "dft", "known_error": "In our tests its isomer shifts missed 27 measured ones by 0.12 mm/s on average, and its splittings were typically a quarter off, and too large for tin(II)."}, "notes": ["The parameters are for atoms at rest. Velocities are for the γ ray of 23.87 keV. The splitting has the sign of eQVzz, for the excited level's tabulated quadrupole moment Q of −132 mb (Stone, IAEA, INDC(NDS)-0833, 2021). A site's number counts its element's sites in the structure's order.", "The isomer shift is against CaSnO₃ or SnO₂, from the density at the nucleus by a straight line that is fitted to the measured shifts of 27 sites. How well it ranks similar crystals hasn't been tested.", "Spin–orbit coupling is left out, which can move the gradients at and beside Sn, Bi and Sb. In our tests it moved some heavy elements' by next to nothing, and Bi's in Bi₂Se₃ by over half."], "structure": {"cell": {"a": 4.36, "c": 30.605}, "sites": [["Sn", "4e", 0, 0, 0.2009], ["Sn", "4e", 0, 0, 0.3999], ["Bi", "2a", 0, 0, 0], ["Sb", "2b", 0, 0, 0.5], ["Sb", "4e", 0, 0, 0.1022], ["Sb", "4e", 0, 0, 0.3003]], "relaxed_in": "r²SCAN+rVV10", "starting_structure": "a calculated one from the Alexandria database"}, "values": {"sites": {"Sn1": {"isomer_shift_mm_per_s": 2.52, "quadrupole_splitting_mm_per_s": 0.12, "Vzz_1e21_V_per_m2": -1.42, "asymmetry": 0, "Vzz_axis": "along c (towards a neighbouring Sb)"}, "Sn2": {"isomer_shift_mm_per_s": 2.54, "quadrupole_splitting_mm_per_s": 0.04}}, "mean_isomer_shift_mm_per_s": 2.53}, "ground_state": {"method": "r²SCAN+rVV10", "program": "dft", "energy_above_hull_meV_per_atom": 21, "magnetic_order": "none"}, "notes_on_the_results": {"notes": ["At Sn2, a coarser mesh of k-points changes the quadrupole splitting by 0.02 mm/s.", "So its gradient, in 10²¹ V/m², isn't given as a value: Vzz = −0.52 along c (towards a neighbouring Sb) and η = 0.", "By Löwdin's projections, Sn1's valence shell holds 1.60 s and 2.33 p electrons, of which the p orbital along the axis of Vzz holds 0.78 electrons, and the two across it 0.78 each on average; Sn2's valence shell holds 1.61 s and 2.34 p electrons, of which the p orbital along the axis of Vzz holds 0.78 electrons, and the two across it 0.78 each on average. These counts move charge from anions to cations, so they compare only between sites with like neighbours, and to about 0.03 electron. In our tests an imbalance of under 0.2 electron followed the gradient poorly. In a few test crystals an s electron was worth about +3.6 mm/s of shift, and a p electron −0.4."]}, "run_times": {"this_property": ["r²SCAN+rVV10 single point with electric field gradients, 2 runs (10 atoms): 10 s (675 k-points) and 19 s (1,600 k-points) on 16 vCPUs (AMD EPYC).", "r²SCAN+rVV10 single point (10 atoms, 288 k-points): 35 s on 4 vCPUs (AMD EPYC).", "Together these used 10 vCPU-minutes."]}}